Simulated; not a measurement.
{"material": "I4₁/amd TiO₂(101) on P4₂/mnm IrO₂(100)", "what": "A dielectric film's permittivity, and the inverse capacitance of its ideal interface, calculated in r²SCAN+rVV10", "check_against_measurements": "The interface capacitance from this method failed its check against measurements, so it is only an ideal, abrupt interface's and shouldn't be taken for a real device's. On six measured capacitors it did worse than guessing, being about 60 m²/F too low for two of amorphous Al₂O₃, for which sapphire stood in, and from 7 too low to 9 too high for the others. The permittivities were far better than guessing, but also missed the bars that were set beforehand: the static one through a few crystals with soft modes, and the electronic one narrowly.", "cell": {"method": "Both lattices are from r²SCAN+rVV10 in VASP, and the electrode is strained to fit the film. This is the pair's smallest fit, whose faces needn't be those that would grow. The learned potential PET-MAD, with D3's dispersion, relaxed 32 placings and chose the endings and how the two lie. r²SCAN+rVV10 in our DFT code then relaxed the stack to 0.01 eV/Å, within any symmetry that it nearly had, and with the electrode's last 3 Å held where that potential left it. The DFT runs have no spin. It wasn't searched for unstable modes, and nothing tests whether the two would react.", "film": {"bulk_lattice_lengths_A": [3.785, 3.785, 9.516], "atoms": 108, "thickness_between_outer_atoms_A": 20.1, "plane_at_the_interface_before_relaxing": "3 O"}, "electrode": {"bulk_lattice_lengths_A": [4.47, 4.47, 3.159], "atoms": 72, "thickness_between_outer_atoms_A": 12.9, "plane_at_the_interface_before_relaxing": "4 O", "strain_in_the_plane": "+3.7% and −0.8%"}, "shortest_distance_across": "1.86 Å, from the electrode's O to the film's Ti"}, "definitions": "The permittivity is along the film's normal. For a film of thickness t, 1/C per area is t/(ε ε₀) plus this one interface's inverse capacitance, and a capacitor's other interface adds its own. t counts from where the film would begin if all its atoms had the density of its middle, and each Å by which that plane is moved into the film adds 11.29/ε m²/F. A negative value only means that the film acts thinner than t. The added oxide thickness is the same quantity in Å of SiO₂. The electrode's imperfect screening is included. A small part of that, the Fermi level's rise within its bands, was worked out from its levels outside the program. Here t counts from 0.24 Å above the electrode's highest atom. Our DFT code's own output counts t from the input's dielectric_boundary, midway between the two sides, and lacks that small part, so it prints another value.", "with_relaxed_ions": {"method": "r²SCAN+rVV10, on 5×3 k-points with 0.15 eV of Gaussian smearing. A charged sheet over the film draws in 3×10¹² electrons per cm², and the values come from a straight line through the potential's change in the film. The ions relax in its field, at 0 K, with the film free along its normal and in shear but clamped in its plane. Constant forces cancel those that the first relaxation left.", "program": "Our DFT code (PAW, 500 eV)", "known_error": "The permittivity was a median of 4% from measurements at room temperature, on 39 crystals, but four of the five measured above 30 came out 18 to 110% too high. The inverse capacitance failed its check, and in trials on about 40 stacks a thicker film, a tighter relaxation or an electrode's finer k-mesh moved it by up to 0.8 m²/F, but for one that then fell into another structure. Along one direction, this crystal's permittivity was 18% too high in a stack and 28% in the bulk.", "warnings": ["Some of these results are doubtful; see the notes after them."], "why_null": "The film is too thin or uneven for one permittivity, which varies by 8% in its middle.", "errors_from_the_lines_bend_and_any_leak_alone": {"permittivity": 4.0, "inverse_capacitance_m2_per_F": 0.2}, "static_permittivity": null, "inverse_interface_capacitance_m2_per_F": -0.2, "added_oxide_thickness_A": -0.1, "notes_on_the_results": {"warnings": ["The gate stack's results may be inaccurate because the permittivity varies by 7.6% near the middle of the film. Use a thicker film of one material.", "So high a permittivity rests on a soft mode, and is very sensitive to the lattice and the temperature."]}}, "with_frozen_ions": {"method": "r²SCAN+rVV10, on 5×3 k-points with 0.15 eV of Gaussian smearing. A charged sheet over the film draws in 3×10¹² electrons per cm², and the values come from a straight line through the potential's change in the film. The ions are frozen.", "program": "Our DFT code (PAW, 500 eV)", "known_error": "The permittivity was 5% too high on average, against 36 measured crystals. This inverse capacitance wasn't compared with measurements. A k-mesh twice as fine moved it by up to 0.3 m²/F on ten electrodes. VASP repeated it within 0.5 on five of the six stacks that had a value in both codes.", "warnings": ["Some of these results are doubtful; see the notes after them."], "errors_from_the_lines_bend_and_any_leak_alone": {"permittivity": 0.1, "inverse_capacitance_m2_per_F": 0.3}, "electronic_permittivity": 5.95, "inverse_interface_capacitance_m2_per_F": 0.8, "added_oxide_thickness_A": 0.3, "notes_on_the_results": {"warnings": ["The gate stack's results may be far off because 0.1% of the carriers leaked into the film. Try fewer carriers or a smaller smearing width. If the film atoms closest to the channel are conducting, move dielectric_boundary past them.", "The gate stack's results may be inaccurate because the permittivity varies by 1.8% near the middle of the film. Use a thicker film of one material."]}}, "bulk_crystal": {"method": "The dielectric response of the film's bulk crystal in r²SCAN+rVV10, along the film's normal, at 0 K and in a fixed cell", "program": "our DFT code", "known_error": "Against measurements, the electronic value was 5% too high on average (41 crystals). The static one was a median of 5% off (43), but up to 60% too high where a mode is soft, and over three times too high in rutile.", "pressure_at_this_lattice_GPa": -1.0, "static_permittivity": 54.2, "electronic_permittivity": 6.12}, "structure": {"about": "As relaxed above. The first 108 atoms are the film's.", "cell_in_the_plane_A": [[1.893, 5.121], [-9.463, 5.121]], "symbols": "O Ti O O Ti O O Ti O O Ti O O Ti O O Ti O O Ti O O Ti O O Ti O O Ti O O Ti O O Ti O O Ti O O Ti O O Ti O O Ti O O Ti O O Ti O O Ti O O Ti O O Ti O O Ti O O Ti O O Ti O O Ti O O Ti O O Ti O O Ti O O Ti O O Ti O O Ti O O Ti O O Ti O O Ti O O Ti O O Ti O O Ir O O Ir O O Ir O O Ir O O Ir O O Ir O O Ir O O Ir O O Ir O O Ir O O Ir O O Ir O O Ir O O Ir O O Ir O O Ir O O Ir O O Ir O O Ir O O Ir O O Ir O O Ir O O Ir O O Ir O", "positions_A": "-5.73 6.11 39.52; -5.73 7.71 38.66; -3.84 8.21 38.87; -7.62 4.55 38.12; -5.73 4.93 38.11; -5.73 6.77 37.15; -5.73 4.52 36.07; -5.73 6.27 35.22; -3.84 6.67 35.15; -5.73 8.17 34.59; -5.73 3.41 34.50; -5.73 5.23 33.68; -3.84 8.15 32.54; -5.72 4.83 31.76; -3.84 5.22 31.65; -5.73 6.71 31.09; -3.84 7.07 30.95; -5.72 3.78 30.19; -3.84 6.72 29.02; -5.71 3.41 28.26; -5.72 8.92 28.18; -5.72 5.28 27.57; -3.84 5.66 27.40; -3.80 7.48 26.66; -3.83 5.32 25.45; -3.79 7.12 24.72; -5.71 7.50 24.68; -5.68 3.89 24.11; -7.59 4.22 24.11; -3.79 6.10 23.06; -7.33 3.91 22.13; -3.89 5.79 21.08; -5.75 6.06 21.17; -4.30 7.49 19.89; -5.86 8.13 20.66; -8.16 4.67 19.88; -0.05 0.99 39.53; -0.05 2.59 38.66; -7.62 8.21 38.87; -0.05 4.55 38.13; -7.62 10.05 38.12; -0.05 1.65 37.16; -7.62 9.64 36.08; -0.05 1.16 35.23; -7.62 6.67 35.15; -0.05 3.05 34.60; -7.62 8.53 34.52; -0.05 0.11 33.69; -7.62 8.16 32.56; -7.62 9.97 31.78; -7.62 5.22 31.66; -0.05 1.59 31.10; -7.62 7.08 31.00; -7.63 8.91 30.21; -7.61 6.73 29.07; -7.63 8.57 28.31; -0.06 3.80 28.16; -0.06 0.17 27.62; -7.61 5.64 27.52; -7.62 7.49 26.72; -7.64 5.28 25.63; -7.65 7.19 24.83; -0.06 2.43 24.69; -7.62 8.97 24.02; -0.09 4.26 23.93; -7.64 6.01 23.34; -0.40 3.99 22.07; -7.68 5.79 21.46; -0.06 1.26 21.48; -7.55 7.68 21.26; 0.22 2.97 20.48; 0.77 4.65 20.10; -1.94 6.11 39.53; -3.84 2.59 38.66; -1.94 3.09 38.87; -3.84 4.55 38.12; -1.94 4.93 38.11; -1.94 6.77 37.15; -1.94 4.52 36.07; -1.94 6.27 35.23; -1.94 1.55 35.15; -3.84 3.05 34.59; -1.95 3.41 34.51; -1.95 5.23 33.69; -1.95 3.04 32.56; -1.95 4.84 31.77; -0.05 5.23 31.66; -1.95 6.71 31.09; -1.95 1.95 30.97; -1.95 3.79 30.20; -1.96 1.60 29.05; -1.96 3.43 28.29; -3.84 3.81 28.14; -1.95 5.28 27.57; -0.06 5.65 27.45; -1.97 2.36 26.71; -0.06 5.31 25.56; -1.97 2.03 24.80; -3.83 2.39 24.56; -1.99 3.89 24.11; -3.83 4.28 23.79; -1.91 0.97 23.24; -3.83 3.99 21.77; 0.04 5.74 21.30; -1.82 6.44 21.03; -1.65 2.48 19.78; -3.43 2.94 20.09; -3.42 4.82 19.48; -7.61 9.75 6.00; -7.09 8.17 7.00; 0.70 3.80 7.86; -5.87 8.94 8.27; -8.05 5.57 9.18; -8.32 7.34 10.06; -7.37 9.90 10.51; -7.11 8.13 11.38; 0.71 3.79 12.23; -5.93 8.91 12.72; -8.05 5.57 13.58; -8.27 7.37 14.41; -7.32 9.92 14.97; -7.10 8.13 15.80; 0.65 3.72 16.57; -5.90 8.82 17.24; -7.91 5.51 18.03; -8.37 7.35 18.87; -5.71 7.19 6.00; -5.19 5.61 7.00; -6.87 6.36 7.86; -3.98 6.38 8.27; -4.26 8.13 9.18; -6.43 4.77 10.05; -5.48 7.34 10.51; -5.22 5.56 11.37; -6.87 6.35 12.23; -4.03 6.34 12.70; -4.28 8.13 13.55; -6.39 4.80 14.37; -5.45 7.38 14.93; -5.23 5.58 15.74; -6.94 6.31 16.52; -4.06 6.34 17.13; -4.11 8.17 17.95; -6.11 4.92 18.53; -3.82 4.63 6.00; -3.30 3.05 7.00; -4.98 3.80 7.86; -2.09 3.82 8.27; -2.37 5.57 9.18; -2.64 7.34 10.05; -3.59 4.78 10.50; -3.32 3.00 11.37; -4.97 3.78 12.21; -2.13 3.77 12.71; -2.37 5.56 13.54; -2.62 7.34 14.34; -3.57 4.80 14.89; -3.35 2.98 15.68; -5.07 3.74 16.41; -2.24 3.70 17.08; -2.40 5.52 17.85; -4.21 2.33 18.52; -1.93 2.07 6.00; 0.48 5.61 7.00; -1.19 6.36 7.86; -0.19 1.26 8.27; -0.48 3.01 9.18; -0.74 4.78 10.06; -1.69 2.22 10.51; 0.47 5.57 11.38; -1.18 6.35 12.22; -0.24 1.23 12.73; -0.47 3.01 13.57; -0.70 4.80 14.38; -1.64 2.22 14.93; 0.47 5.55 15.79; -1.26 6.28 16.46; -0.28 1.10 17.25; -0.55 2.97 17.93; -0.80 4.83 18.53"}, "run_times": ["structure search with the learned potential PET-MAD and D3 (180 atoms): 387 s on 16 vCPUs (Intel Xeon).", "r²SCAN+rVV10 relaxation of the stack in our DFT code (180 atoms): 593 s on 32 vCPUs (AMD EPYC).", "r²SCAN+rVV10 gating of the stack with frozen ions in our DFT code (180 atoms): 737 s on 32 vCPUs (AMD EPYC).", "r²SCAN+rVV10 gating of the stack with relaxed ions in our DFT code (180 atoms): 2,933 s on 60 vCPUs (Intel Xeon).", "r²SCAN+rVV10 dielectric response of the bulk crystal in our DFT code (6 atoms): 31 s on 16 vCPUs (AMD EPYC)."]}